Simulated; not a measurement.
{"formula": "Ag2SnGeSe4", "space_group": "Pmn2_1", "property": "refractive index and optical absorption", "method": {"name": "r²SCAN+rVV10 by independent particles, moved to HSE06's gap, without excitons, local fields, phonons or spin–orbit coupling", "program": "dft", "known_error": "In our tests on 54 crystals with direct gaps over 1.2 eV, it missed the refractive index measured below the gap by 3% on average, while Abbe numbers were about a quarter too high, and absorption near the edge was often only half the measured."}, "notes": ["The onsets share the error of HSE06's gap. In our tests on 80 compounds of Cu or Ag, HSE06 missed the measured gap by 0.35 eV on average, and was usually too narrow.", "Coordinates of k are in the reciprocal axes of the conventional cell.", "The remaining notes are on the crystal's structure and ground state.", "r²SCAN+rVV10 puts Cu's and Ag's filled d levels too high, so such a compound's gap is typically 0.6 to 1.1 eV too narrow, and can close."], "caution": "Some of these results are doubtful; see the notes after them.", "structure": {"cell": {"a": 9.59, "b": 6.735, "c": 6.461}, "sites": [["Ag", "4b", 0.2456, 0.2037, 0], ["Sn", "2a", 0, 0.7373, 0.0349], ["Ge", "2a", 0, 0.3411, 0.4972], ["Se", "2a", 0, 0.3424, 0.1245], ["Se", "2a", 0, 0.6772, 0.6116], ["Se", "4b", 0.2096, 0.186, 0.5951]], "relaxed_in": "r²SCAN+rVV10", "starting_structure": "a calculated one from the Alexandria database"}, "values": {"refractive_index_at_long_wavelengths": 3.13, "electronic_permittivity": 9.97, "refractive_index_at_589_nm": 3.1, "refractive_index_at_589_nm_by_polarisation": {"along a": 2.63, "along b": 3.23, "along c": 3.43}, "birefringence_at_long_wavelengths": 0.98, "birefringence_at_589_nm": 0.806, "abbe_number": null, "onset_of_direct_absorption_at_1_per_μm_eV": 1.71, "onset_above_band_gap_eV": 0.19, "onset_of_direct_absorption_at_10_per_μm_eV": 1.78, "direct_absorption_at_589_nm_per_μm": 22, "efficiency_of_an_ideal_solar_cell_0.5_μm_thick_by_direct_absorption_percent": 24.8}, "ground_state": {"method": "r²SCAN+rVV10", "program": "dft", "energy_above_hull_meV_per_atom": 37, "magnetic_order": "none"}, "notes_on_the_results": {"notes": ["Every transition is moved up by 0.40 eV, which makes the least direct gap 1.71 eV, as in HSE06. The band gap in HSE06 is 1.52 eV, and without phonons nothing is absorbed between the two.", "The transition across r²SCAN+rVV10's least direct gap, at a point near k = (0.5, 0.33, 0.33), is weak: its Kane energy 2|p|²/m is 0.01 eV, as a mean over polarisations (0.00 along a, 0.03 along b and 0.00 along c). The first transition at that point whose mean Kane energy is 1 eV or more lies 0.09 eV higher. But absorption is strong just above that gap, so the transition across the least direct gap doesn't describe the edge.", "Some polarisation reaches 1 per μm at 1.71 eV, and at 1.81 eV all of them do, a spread of 0.11 eV. By axis, it is first reached at 1.71 eV along a, 1.80 eV along b and 1.81 eV along c.", "Up to 9 eV, the mean ε₂, smoothed by 0.1 eV, has peaks of 12 at 1.9 eV and 9.3 at 4.8 eV.", "Light of 589 nm lies above the direct gap, so the index there is the real part of a complex one, which we haven't tested and which can change fast with the wavelength. The mean index doesn't rise from 656 nm to 486, where it is 4.07 and 3.38, so it has no Abbe number.", "The mean indices, the absorption, its onsets and the efficiency are from n and k averaged over the three principal polarisations, whose permittivities are the eigenvalues of the complex tensor. The electronic permittivity is the mean of those eigenvalues in the static limit, and so needn't be the mean index squared. At 589 nm the three polarisations have indices of 2.63, 3.23 and 3.43, and coefficients 4πk/λ of 63, 1.4 and 1.7 per μm. Where the polarisations differ much, a real film or powder can be far from their mean, depending on its grains' size and orientation. Strong transitions at lower photon energies push at least one polarisation's ε₁ near or below zero there. Local fields and those transitions' lifetimes would move and weaken that resonance, so the values at this wavelength are only rough.", "Sunlight (AM1.5G) offers 28.2 mA/cm² above the band gap of 1.52 eV, of which a film 500 nm thick on a mirror, with no reflection at its front, absorbs 22.1 by direct transitions. With only the radiative loss of a perfect absorber with that gap, a film's efficiency would be 24.8%.", "Spin–orbit coupling, which is left out, narrows the least direct gap by 0.07 eV, and may move the onsets by as much."]}, "run_times": {"this_property": ["HSE06 single point with band energies (16 atoms, 54 k-points, bands at 10 k-points): 62 s on 32 vCPUs (AMD EPYC).", "r²SCAN+rVV10 single point with independent-particle optics (16 atoms, 36 k-points, 18-point k-mesh for the optics, 206 bands, k·p interpolation between the k-points): 1.9 min on 4 vCPUs (AMD EPYC).", "r²SCAN+rVV10 single point with independent-particle optics (16 atoms, 36 k-points, 1 k-point for the optics, 25 empty bands): 71 s on 4 vCPUs (AMD EPYC).", "Together these used 45 vCPU-minutes."]}}